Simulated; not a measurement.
{"formula": "CaAgSn2Te4", "space_group": "P2/m", "property": "optical response and colour of a metal", "method": {"name": "r²SCAN+rVV10", "program": "dft", "known_error": "In our tests on 21 metals, its reflectance near 633 nm missed the measured one by 4 percentage points in the median, but by 19 to 28 in copper, TiN and AuAl₂, and in an earlier test by 38 in VN."}, "notes": ["The spectrum is that of independent particles, without local fields or spin–orbit coupling. The free electrons' damping isn't calculated, but taken as 0.1 eV. The transitions between bands are smeared by 0.1 eV, and their lifetimes, which would smooth peaks and dips, are left out.", "A reflectance is a flat surface's at normal incidence, and the colour is that of its mirror reflection in daylight. They and ε are means over polarisations. The film is free-standing and has that mean ε, and the sunlight is AM1.5G. The sphere is far smaller than the wavelength, and a value for a range is a mean over photon energy.", "The lowest plasmon is taken as the first energy at which ε₁ rises through zero with an ε₂ under 2, or under 5 if that zero is sharp. The strongest peak of energy loss can lie far higher. Over 8 eV ε₁ often grazes zero, so the plasmon can be many eV wide, and another zero could have counted. Its energy hasn't been tested against measurement."], "structure": {"cell": {"a": 7.542, "b": 4.354, "c": 7.708, "beta": 109.47}, "sites": [["Ag", "1a", 0, 0, 0], ["Ca", "1e", 0.5, 0.5, 0], ["Sn", "1f", 0, 0.5, 0.5], ["Sn", "1g", 0.5, 0, 0.5], ["Te", "2m", 0.2477, 0, 0.7518], ["Te", "2n", 0.2416, 0.5, 0.2438]], "relaxed_in": "r²SCAN+rVV10", "starting_structure": "a calculated one from the Alexandria database"}, "values": {"unscreened_plasma_energy_of_free_electrons_eV": 2.55, "least_unscreened_plasma_energy_over_polarisations_eV": 2.25, "polarisation_of_plasmon_and_onset": "in the direction in which the crystal conducts best", "lowest_plasmon_eV": 14.25, "interband_onset_eV": null, "reflectance_percent": {"450 nm": 48, "550 nm": 42, "633 nm": 40, "650 nm": 40}, "permittivity_at_633_nm": {"ε1": 14, "ε2": 10}, "interband_ε2": {"0.5 eV": 15, "0.75 eV": 14, "1 eV": 8.6, "1.25 eV": 6.9, "1.5 eV": 6.4, "2 eV": 10, "3 eV": 22, "5 eV": 6.4}, "colour_CIELAB": {"L*": 71, "a*": -1, "b*": -7, "C*": 7}, "sunlight_absorbed_by_an_opaque_piece_percent": 59, "daylight_through_a_10_nm_film_percent": 30, "width_of_hyperbolic_range_eV": 0.0, "absorption_of_a_small_sphere_in_water_um2_per_um3": {"400 to 700 nm": 7.1, "700 to 1350 nm": 4.2}, "mean_interband_ε2_from_800_to_2500_nm": 10}, "ground_state": {"method": "r²SCAN+rVV10", "program": "dft", "energy_above_hull_meV_per_atom": 66, "magnetic_order": "none"}, "notes_on_the_results": {"notes": ["The free electrons' plasma energy is 2.55 eV (2.8 at 32° from c, 2.6 along b and 2.2 at 51° from a). The plasmon is given for light polarised in the direction in which the crystal conducts best. That polarisation's ε₁ first rises through zero at 0.77 eV, but with an ε₂ of 8.4 that is too damped to count as a plasmon. The lowest zero that is sharp, or has little loss, is the plasmon at 14.25 eV.", "Up to 8 eV, the mean ε₂ of the transitions between bands has local peaks of 16 at 0.6 eV and 26 at 3.2 eV. For light polarised in the direction in which the crystal conducts best, the ε₂ of the transitions between bands is already over 1 at 0.3 eV, the lowest energy that is looked at, so no onset is given. A clear window, in which it stays under 1 just above the plasmon, is looked for only where the plasmon lies under 5 eV.", "At 633 nm, depending on the polarisation, the reflectance runs from 37 to 44%, a contrast of 6 points by the unrounded values.", "Between 0.5 and 5 eV, a small sphere of it in water absorbs with its most prominent peak at 0.96 eV, where its cross-section for each volume is 5.4 μm² per μm³ and ε is 5.1 + 9.4i for the polarisation that absorbs most. By 5 eV that cross-section has risen further, to 78. The sphere's plasmon needs ε₁ near −3.5 and a small ε₂.", "From 0.41 eV to 0.76 eV, ε₁ is negative for one polarisation and positive for another, and that is the widest of several such stretches. But to count as hyperbolic it has to be larger in size than ε₂ in both, and no such range is 0.05 eV wide. Within that stretch it comes nearest at 0.64 eV, where ε is −6.1 + 14i at 27° from c and 8.3 + 20i along b."]}, "run_times": {"this_property": ["r²SCAN+rVV10 single point with independent-particle optics (8 atoms, 250 k-points, 131 bands, k·p interpolation between the k-points): 52 s on 16 vCPUs (AMD EPYC)."]}}